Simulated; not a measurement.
{"material": "amorphous Si₀.₈Ge₀.₂O₂ on 4H-SiC", "family": "amorphous insulators on GaN and silicon carbide", "design": {"channel": "4H-SiC", "host": "Si", "guest": "Ge", "share": 0.2, "nitrogen": 0}, "what": "one periodic stack of amorphous Si₀.₈Ge₀.₂O₂ and 4H-SiC(0001), with two interfaces", "formula": "C120Ge7H24O82Si148", "method": "Quenched from the melt with the learned potential PET-MAD, and partly relaxed in r²SCAN with the channel's inner planes held. The barriers use this stack's line-up, HSE06 edges for the channel, and dielectric-dependent PBE0 edges for the vibrating glass. The channel is two mirrored halves, whose backs are capped with hydrogen and face each other across a gap.", "check_against_measurements": {"summary": "Barriers for holes were compared with 18 photoemission values from three groups, mostly of simple oxides on GaN. A change of insulator within one group's values was 0.63 eV off, against 1.03 eV for predicting no change, but among the metal oxides alone it was hardly better than predicting no change. Barriers for electrons failed the same check (1.6 eV off, no better than no change), and oxynitrides, the interface's own dipole and the other properties are unchecked.", "properties": {"barrier for holes": {"bar": "missed, with an error in a change of 0.63 eV, where 0.5 was allowed and predicting no change gives 1.03", "least_change_taken_as_resolved": "0.65 eV"}}, "failed": {"barrier for electrons": "an error in a change of 1.63 eV, against a bar of 0.50 and 1.60 for predicting no change"}}, "known_limit": "Against 12 measured cases on GaN and SiC, ten of this method's conduction edges were within about 0.8 eV, as often high as low. MgO's was about 3 eV too low, and that of an oxide of Al and Ti 1.5 eV too high. So a change in the barrier for electrons between insulators was no better than predicting none.", "caveats": ["By our own rule, a cell is partly crystallised if its cations' strongest Bragg peak is over half a perfect crystal's. Glassy ones have 0.15 to 0.4 of it, and some lie between.", "The hybrid's gaps of these glasses can miss those of real films by about 2 eV either way. Silica's is 9.9 eV against a measured 8.9 (Afanas'ev and Stesmans, 2000), and MgO's barriers on GaN are 2.3 eV for holes and 0.1 for electrons, against a measured 1.2 and 2.8 (Supardan and colleagues, 2019)."], "against_photoemission": "This very pair wasn't compared. In the check's SiO₂ on 4H-SiC, the insulator's conduction edge over the channel's valence edge is 0.13 eV above one group's measured value, and the barrier for holes is 0.88 eV above one group's measured value. This design may miss by another amount.", "quench_ps": 13.8, "partly_crystallised": false, "strongest_bragg_peak_of_the_cations": 0.239, "barriers_ev": {"electrons": 2.421, "holes": 3.329}, "r2scan_gap_at_one_k_point_ev": 3.127, "largest_force_left_ev_angstrom": 0.047, "structure_from_learned_potential": {"lattice_angstrom": [[9.228, 5.328, 0.0], [-9.228, 5.328, 0.0], [0.0, 0.0, 45.551]], "sites_fractional": [["Si", 0.9984, 0.5031, 0.6001], ["Si", 0.165, 0.8296, 0.6049], ["Si", 0.9987, 0.9998, 0.6025], ["Si", 0.1636, 0.3349, 0.6002], ["Si", 0.3336, 0.674, 0.6034], ["Si", 0.3307, 0.1762, 0.6045], ["Si", 0.501, 0.5036, 0.5988], ["Si", 0.6651, 0.8311, 0.6011], ["Si", 0.5141, 0.0081, 0.6047], ["Si", 0.6663, 0.3379, 0.5991], ["Si", 0.8297, 0.6675, 0.6015], ["Si", 0.8345, 0.1742, 0.5984], ["C", 0.1668, 0.6686, 0.5883], ["C", 0.3364, 0.0042, 0.5933], ["C", 0.1642, 0.1666, 0.5879], ["C", 0.3323, 0.5048, 0.5884], ["C", 0.5009, 0.837, 0.5888], ["C", 0.4973, 0.3337, 0.5876], ["C", 0.6678, 0.6695, 0.5857], ["C", 0.8324, 0.0022, 0.5888], ["C", 0.6665, 0.1707, 0.5862], ["C", 0.8335, 0.5045, 0.5866], ["C", 0.0011, 0.8337, 0.5894], ["C", 0.0014, 0.3387, 0.5861], ["Si", 0.1668, 0.6672, 0.5466], ["Si", 0.334, 0.0009, 0.5483], ["Si", 0.1663, 0.1661, 0.5465], ["Si", 0.333, 0.5015, 0.5465], ["Si", 0.4999, 0.8339, 0.5469], ["Si", 0.4989, 0.3326, 0.5461], ["Si", 0.6671, 0.6672, 0.5454], ["Si", 0.8332, 1.0, 0.5465], ["Si", 0.6658, 0.1666, 0.5456], ["Si", 0.8335, 0.5012, 0.5457], ["Si", 0.0006, 0.8332, 0.5471], ["Si", 0.0005, 0.3345, 0.5454], ["C", 0.1667, 0.5, 0.5326], ["C", 0.3333, 0.8333, 0.5326], ["C", 0.1667, 1.0, 0.5326], ["C", 0.3333, 0.3333, 0.5326], ["C", 0.5, 0.6667, 0.5326], ["C", 0.5, 0.1667, 0.5326], ["C", 0.6667, 0.5, 0.5326], ["C", 0.8333, 0.8333, 0.5326], ["C", 0.6667, 1.0, 0.5326], ["C", 0.8333, 0.3333, 0.5326], ["C", 0.0, 0.6667, 0.5326], ["C", 0.0, 0.1667, 0.5326], ["Si", 0.1667, 0.5, 0.4911], ["Si", 0.3333, 0.8333, 0.4911], ["Si", 0.1667, 1.0, 0.4911], ["Si", 0.3333, 0.3333, 0.4911], ["Si", 0.5, 0.6667, 0.4911], ["Si", 0.5, 0.1667, 0.4911], ["Si", 0.6667, 0.5, 0.4911], ["Si", 0.8333, 0.8333, 0.4911], ["Si", 0.6667, 1.0, 0.4911], ["Si", 0.8333, 0.3333, 0.4911], ["Si", 0.0, 0.6667, 0.4911], ["Si", 0.0, 0.1667, 0.4911], ["C", 0.1667, 0.6667, 0.4772], ["C", 0.3333, 0.0, 0.4772], ["C", 0.1667, 0.1667, 0.4772], ["C", 0.3333, 0.5, 0.4772], ["C", 0.5, 0.8333, 0.4772], ["C", 0.5, 0.3333, 0.4772], ["C", 0.6667, 0.6667, 0.4772], ["C", 0.8333, 0.0, 0.4772], ["C", 0.6667, 0.1667, 0.4772], ["C", 0.8333, 0.5, 0.4772], ["C", 0.0, 0.8333, 0.4772], ["C", 0.0, 0.3333, 0.4772], ["Si", 0.1667, 0.6667, 0.4358], ["Si", 0.3333, 0.0, 0.4358], ["Si", 0.1667, 0.1667, 0.4358], ["Si", 0.3333, 0.5, 0.4358], ["Si", 0.5, 0.8333, 0.4358], ["Si", 0.5, 0.3333, 0.4358], ["Si", 0.6667, 0.6667, 0.4358], ["Si", 0.8333, 0.0, 0.4358], ["Si", 0.6667, 0.1667, 0.4358], ["Si", 0.8333, 0.5, 0.4358], ["Si", 0.0, 0.8333, 0.4358], ["Si", 0.0, 0.3333, 0.4358], ["C", 1.0, 0.5, 0.4221], ["C", 0.1667, 0.8333, 0.4221], ["C", 0.0, 0.0, 0.4221], ["C", 0.1667, 0.3333, 0.4221], ["C", 0.3333, 0.6667, 0.4221], ["C", 0.3333, 0.1667, 0.4221], ["C", 0.5, 0.5, 0.4221], ["C", 0.6667, 0.8333, 0.4221], ["C", 0.5, 1.0, 0.4221], ["C", 0.6667, 0.3333, 0.4221], ["C", 0.8333, 0.6667, 0.4221], ["C", 0.8333, 0.1667, 0.4221], ["Si", 1.0, 0.5, 0.3805], ["Si", 0.1667, 0.8333, 0.3805], ["Si", 0.0, 0.0, 0.3805], ["Si", 0.1667, 0.3333, 0.3805], ["Si", 0.3333, 0.6667, 0.3805], ["Si", 0.3333, 0.1667, 0.3805], ["Si", 0.5, 0.5, 0.3805], ["Si", 0.6667, 0.8333, 0.3805], ["Si", 0.5, 1.0, 0.3805], ["Si", 0.6667, 0.3333, 0.3805], ["Si", 0.8333, 0.6667, 0.3805], ["Si", 0.8333, 0.1667, 0.3805], ["C", 0.1667, 0.6667, 0.3667], ["C", 0.3333, 0.0, 0.3667], ["C", 0.1667, 0.1667, 0.3667], ["C", 0.3333, 0.5, 0.3667], ["C", 0.5, 0.8333, 0.3667], ["C", 0.5, 0.3333, 0.3667], ["C", 0.6667, 0.6667, 0.3667], ["C", 0.8333, 0.0, 0.3667], ["C", 0.6667, 0.1667, 0.3667], ["C", 0.8333, 0.5, 0.3667], ["C", 0.0, 0.8333, 0.3667], ["C", 0.0, 0.3333, 0.3667], ["H", 0.1667, 0.6667, 0.3432], ["H", 0.3333, 0.0, 0.3432], ["H", 0.1667, 0.1667, 0.3432], ["H", 0.3333, 0.5, 0.3432], ["H", 0.5, 0.8333, 0.3432], ["H", 0.5, 0.3333, 0.3432], ["H", 0.6667, 0.6667, 0.3432], ["H", 0.8333, 0.0, 0.3432], ["H", 0.6667, 0.1667, 0.3432], ["H", 0.8333, 0.5, 0.3432], ["H", 0.0, 0.8333, 0.3432], ["H", 0.0, 0.3333, 0.3432], ["Si", 0.9987, 0.4998, 0.9989], ["Si", 0.158, 0.8314, 0.9988], ["Si", 0.9958, 0.9988, 0.0001], ["Si", 0.1696, 0.3348, 0.9994], ["Si", 0.3364, 0.6716, 0.0011], ["Si", 0.3335, 0.1626, 0.9998], ["Si", 0.4985, 0.5004, 0.0032], ["Si", 0.6659, 0.8393, 0.9987], ["Si", 0.5008, 0.0022, 0.9997], ["Si", 0.6663, 0.3356, 0.0004], ["Si", 0.8296, 0.6658, 0.0024], ["Si", 0.8268, 0.1624, 0.9979], ["C", 0.165, 0.6675, 0.0126], ["C", 0.3295, 0.9957, 0.013], ["C", 0.1669, 0.1663, 0.0127], ["C", 0.3325, 0.501, 0.0143], ["C", 0.5012, 0.837, 0.0144], ["C", 0.498, 0.3321, 0.0143], ["C", 0.6638, 0.6695, 0.0141], ["C", 0.8322, 0.0012, 0.0138], ["C", 0.6659, 0.1698, 0.0137], ["C", 0.8333, 0.5, 0.0143], ["C", 0.9961, 0.8329, 0.0143], ["C", 0.9992, 0.3316, 0.0115], ["Si", 0.1663, 0.6672, 0.0548], ["Si", 0.3325, 0.9988, 0.0549], ["Si", 0.1666, 0.1666, 0.0549], ["Si", 0.333, 0.5, 0.0558], ["Si", 0.5007, 0.8345, 0.0554], ["Si", 0.4995, 0.3325, 0.0557], ["Si", 0.6662, 0.668, 0.0557], ["Si", 0.8329, 0.0003, 0.055], ["Si", 0.6668, 0.1673, 0.055], ["Si", 0.8337, 0.4996, 0.0556], ["Si", 0.9995, 0.8334, 0.0556], ["Si", 0.9994, 0.3325, 0.0543], ["C", 0.1667, 0.5, 0.069], ["C", 0.3333, 0.8333, 0.069], ["C", 0.1667, 1.0, 0.069], ["C", 0.3333, 0.3333, 0.069], ["C", 0.5, 0.6667, 0.069], ["C", 0.5, 0.1667, 0.069], ["C", 0.6667, 0.5, 0.069], ["C", 0.8333, 0.8333, 0.069], ["C", 0.6667, 1.0, 0.069], ["C", 0.8333, 0.3333, 0.069], ["C", 0.0, 0.6667, 0.069], ["C", 0.0, 0.1667, 0.069], ["Si", 0.1667, 0.5, 0.1106], ["Si", 0.3333, 0.8333, 0.1106], ["Si", 0.1667, 1.0, 0.1106], ["Si", 0.3333, 0.3333, 0.1106], ["Si", 0.5, 0.6667, 0.1106], ["Si", 0.5, 0.1667, 0.1106], ["Si", 0.6667, 0.5, 0.1106], ["Si", 0.8333, 0.8333, 0.1106], ["Si", 0.6667, 1.0, 0.1106], ["Si", 0.8333, 0.3333, 0.1106], ["Si", 0.0, 0.6667, 0.1106], ["Si", 0.0, 0.1667, 0.1106], ["C", 0.1667, 0.6667, 0.1244], ["C", 0.3333, 0.0, 0.1244], ["C", 0.1667, 0.1667, 0.1244], ["C", 0.3333, 0.5, 0.1244], ["C", 0.5, 0.8333, 0.1244], ["C", 0.5, 0.3333, 0.1244], ["C", 0.6667, 0.6667, 0.1244], ["C", 0.8333, 0.0, 0.1244], ["C", 0.6667, 0.1667, 0.1244], ["C", 0.8333, 0.5, 0.1244], ["C", 0.0, 0.8333, 0.1244], ["C", 0.0, 0.3333, 0.1244], ["Si", 0.1667, 0.6667, 0.1658], ["Si", 0.3333, 0.0, 0.1658], ["Si", 0.1667, 0.1667, 0.1658], ["Si", 0.3333, 0.5, 0.1658], ["Si", 0.5, 0.8333, 0.1658], ["Si", 0.5, 0.3333, 0.1658], ["Si", 0.6667, 0.6667, 0.1658], ["Si", 0.8333, 0.0, 0.1658], ["Si", 0.6667, 0.1667, 0.1658], ["Si", 0.8333, 0.5, 0.1658], ["Si", 0.0, 0.8333, 0.1658], ["Si", 0.0, 0.3333, 0.1658], ["C", 1.0, 0.5, 0.1795], ["C", 0.1667, 0.8333, 0.1795], ["C", 0.0, 0.0, 0.1795], ["C", 0.1667, 0.3333, 0.1795], ["C", 0.3333, 0.6667, 0.1795], ["C", 0.3333, 0.1667, 0.1795], ["C", 0.5, 0.5, 0.1795], ["C", 0.6667, 0.8333, 0.1795], ["C", 0.5, 1.0, 0.1795], ["C", 0.6667, 0.3333, 0.1795], ["C", 0.8333, 0.6667, 0.1795], ["C", 0.8333, 0.1667, 0.1795], ["Si", 1.0, 0.5, 0.2211], ["Si", 0.1667, 0.8333, 0.2211], ["Si", 0.0, 0.0, 0.2211], ["Si", 0.1667, 0.3333, 0.2211], ["Si", 0.3333, 0.6667, 0.2211], ["Si", 0.3333, 0.1667, 0.2211], ["Si", 0.5, 0.5, 0.2211], ["Si", 0.6667, 0.8333, 0.2211], ["Si", 0.5, 1.0, 0.2211], ["Si", 0.6667, 0.3333, 0.2211], ["Si", 0.8333, 0.6667, 0.2211], ["Si", 0.8333, 0.1667, 0.2211], ["C", 0.1667, 0.6667, 0.2349], ["C", 0.3333, 0.0, 0.2349], ["C", 0.1667, 0.1667, 0.2349], ["C", 0.3333, 0.5, 0.2349], ["C", 0.5, 0.8333, 0.2349], ["C", 0.5, 0.3333, 0.2349], ["C", 0.6667, 0.6667, 0.2349], ["C", 0.8333, 0.0, 0.2349], ["C", 0.6667, 0.1667, 0.2349], ["C", 0.8333, 0.5, 0.2349], ["C", 0.0, 0.8333, 0.2349], ["C", 0.0, 0.3333, 0.2349], ["H", 0.1667, 0.6667, 0.2584], ["H", 0.3333, 0.0, 0.2584], ["H", 0.1667, 0.1667, 0.2584], ["H", 0.3333, 0.5, 0.2584], ["H", 0.5, 0.8333, 0.2584], ["H", 0.5, 0.3333, 0.2584], ["H", 0.6667, 0.6667, 0.2584], ["H", 0.8333, 0.0, 0.2584], ["H", 0.6667, 0.1667, 0.2584], ["H", 0.8333, 0.5, 0.2584], ["H", 0.0, 0.8333, 0.2584], ["H", 0.0, 0.3333, 0.2584], ["Si", 0.3376, 0.1438, 0.9285], ["Si", 0.891, 0.8212, 0.7266], ["O", 0.6639, 0.8514, 0.9631], ["Si", 0.9704, 0.0203, 0.6721], ["O", 0.4682, 0.3881, 0.7161], ["O", 0.968, 0.3674, 0.9135], ["O", 0.0245, 0.8047, 0.7413], ["O", 0.7327, 0.074, 0.9079], ["O", 0.5977, 0.0029, 0.6984], ["O", 0.4814, 0.9498, 0.8018], ["O", 0.3251, 0.8833, 0.6844], ["O", 0.7103, 0.3334, 0.8031], ["O", 0.9514, 0.5445, 0.7169], ["O", 0.9362, 0.8874, 0.694], ["O", 0.4743, 0.7309, 0.8304], ["O", 0.4574, 0.1311, 0.719], ["Si", 0.2506, 0.2081, 0.8524], ["O", 0.8385, 0.2087, 0.6336], ["O", 0.4589, 0.7173, 0.7744], ["O", 0.2528, 0.7668, 0.8316], ["Ge", 0.306, 0.3022, 0.7855], ["O", 0.7302, 0.581, 0.8095], ["O", 0.2472, 0.9867, 0.8105], ["O", 0.1799, 0.0188, 0.9183], ["Si", 0.0244, 0.5248, 0.9284], ["O", 0.2071, 0.3066, 0.8721], ["O", 0.1267, 0.8241, 0.963], ["O", 0.6701, 0.5362, 0.9175], ["O", 0.4423, 0.0235, 0.854], ["O", 0.6787, 0.2646, 0.876], ["Si", 0.8852, 0.4408, 0.7983], ["O", 0.8327, 0.0395, 0.6745], ["Si", 0.3569, 0.9375, 0.8243], ["O", 0.3227, 0.2142, 0.6396], ["O", 0.9859, 0.7892, 0.83], ["Ge", 0.7018, 0.0865, 0.6683], ["O", 0.6629, 0.3633, 0.9642], ["O", 0.7785, 0.6442, 0.7291], ["O", 0.9911, 0.9904, 0.9643], ["O", 0.6146, 0.6305, 0.6836], ["O", 0.2055, 0.6223, 0.7427], ["Si", 0.8287, 0.3495, 0.6485], ["O", 0.9341, 0.1455, 0.7648], ["O", 0.1904, 0.6492, 0.9239], ["O", 0.3641, 0.3023, 0.919], ["O", 0.1952, 0.3486, 0.9632], ["Si", 0.0949, 0.5308, 0.7163], ["O", 0.8012, 0.1421, 0.963], ["Ge", 0.3443, 0.4238, 0.9397], ["O", 0.611, 0.3693, 0.7574], ["Si", 0.827, 0.6415, 0.9012], ["O", 0.9025, 0.558, 0.7731], ["O", 0.6618, 0.8038, 0.6368], ["O", 0.8019, 0.6609, 0.6374], ["O", 0.3851, 0.5685, 0.9181], ["Si", 0.9135, 0.6267, 0.7416], ["O", 0.1251, 0.0377, 0.8541], ["O", 0.975, 0.4888, 0.6365], ["Si", 0.2407, 0.2847, 0.6593], ["Si", 0.0427, 0.3155, 0.7606], ["Si", 0.3815, 0.71, 0.7436], ["O", 0.991, 0.501, 0.9634], ["O", 0.8052, 0.6493, 0.9664], ["Si", 0.6317, 0.4249, 0.7918], ["O", 0.6858, 0.3465, 0.6349], ["O", 0.1523, 0.3266, 0.6356], ["O", 0.4325, 0.6275, 0.7205], ["O", 0.7145, 0.9217, 0.7969], ["O", 0.7941, 0.6197, 0.8668], ["O", 0.9329, 0.5276, 0.8294], ["O", 0.5608, 0.021, 0.6396], ["O", 0.3313, 0.6975, 0.6392], ["O", 0.4136, 0.2435, 0.8612], ["Si", 0.8579, 0.6285, 0.834], ["O", 0.3452, 0.1559, 0.9642], ["Si", 0.4445, 0.9771, 0.7098], ["O", 0.3269, 0.1955, 0.759], ["O", 0.9369, 0.2805, 0.8591], ["Si", 0.5391, 0.8334, 0.8008], ["Ge", 0.8224, 0.2426, 0.8906], ["O", 0.5105, 0.4959, 0.965], ["Si", 0.3007, 0.6483, 0.8389], ["O", 0.9308, 0.5835, 0.9122], ["Ge", 0.643, 0.9891, 0.942], ["Si", 0.8658, 0.9852, 0.7783], ["Si", 0.2425, 0.743, 0.6629], ["Si", 0.6537, 0.6554, 0.6496], ["O", 0.1243, 0.1608, 0.6811], ["O", 0.3316, 0.4321, 0.6775], ["O", 0.4543, 0.1251, 0.9094], ["Si", 0.4629, 0.5203, 0.7005], ["O", 0.2043, 0.487, 0.8233], ["O", 0.0399, 0.3643, 0.7265], ["O", 0.3517, 0.6698, 0.9661], ["O", 0.5115, 0.0099, 0.9643], ["O", 0.2364, 0.5824, 0.8718], ["O", 0.9946, 0.9884, 0.6381], ["Ge", 0.1257, 0.4012, 0.858], ["Si", 0.4682, 0.2676, 0.7374], ["O", 0.9795, 0.3763, 0.7859], ["O", 0.9017, 0.8059, 0.9139], ["Si", 0.5011, 0.1653, 0.8748], ["O", 0.4864, 0.8502, 0.9204], ["O", 0.7826, 0.2761, 0.6801], ["Si", 0.0871, 0.9553, 0.8222], ["O", 0.5175, 0.5159, 0.6341], ["O", 0.8271, 0.8931, 0.7482], ["O", 0.1541, 0.7954, 0.6405], ["O", 0.2189, 0.2314, 0.8183], ["O", 0.4777, 0.4107, 0.8002], ["Ge", 0.0392, 0.8945, 0.9399], ["O", 0.4178, 0.8744, 0.7377], ["Si", 0.6679, 0.5084, 0.9518], ["O", 0.2122, 0.3707, 0.7669], ["O", 0.1651, 0.5997, 0.6843], ["O", 0.9922, 0.9856, 0.7982], ["Si", 0.3575, 0.6976, 0.9307]]}, "structure_after_r2scan": {"lattice_angstrom": [[9.228, 5.328, 0.0], [-9.228, 5.328, 0.0], [0.0, 0.0, 45.551]], "sites_fractional": [["Si", 0.9976, 0.4997, 0.6006], ["Si", 0.1659, 0.8266, 0.6052], ["Si", 0.9995, 0.9973, 0.6025], ["Si", 0.1643, 0.3322, 0.6006], ["Si", 0.3338, 0.6704, 0.603], ["Si", 0.3315, 0.1732, 0.6042], ["Si", 0.5009, 0.5012, 0.5988], ["Si", 0.6649, 0.8287, 0.6013], ["Si", 0.514, 0.005, 0.6047], ["Si", 0.6665, 0.3354, 0.5993], ["Si", 0.8301, 0.6654, 0.6013], ["Si", 0.8344, 0.171, 0.5985], ["C", 0.1664, 0.6656, 0.5884], ["C", 0.3365, 0.0017, 0.5935], ["C", 0.1646, 0.1644, 0.5879], ["C", 0.3322, 0.5019, 0.5883], ["C", 0.501, 0.8344, 0.5887], ["C", 0.4979, 0.3319, 0.5875], ["C", 0.6677, 0.6675, 0.5857], ["C", 0.8327, 0.9997, 0.5889], ["C", 0.6667, 0.1684, 0.5863], ["C", 0.8335, 0.5024, 0.5867], ["C", 0.0019, 0.8316, 0.5895], ["C", 0.0018, 0.336, 0.5865], ["Si", 0.1665, 0.6664, 0.5468], ["Si", 0.334, 0.0003, 0.5483], ["Si", 0.1663, 0.1657, 0.5466], ["Si", 0.3329, 0.5009, 0.5465], ["Si", 0.5, 0.8335, 0.5469], ["Si", 0.4992, 0.3323, 0.5462], ["Si", 0.6671, 0.667, 0.5455], ["Si", 0.8331, 0.9995, 0.5466], ["Si", 0.6657, 0.1662, 0.5457], ["Si", 0.8336, 0.5009, 0.5459], ["Si", 0.0009, 0.8327, 0.5472], ["Si", 0.0007, 0.3342, 0.5457], ["C", 0.1667, 0.5, 0.5326], ["C", 0.3333, 0.8333, 0.5326], ["C", 0.1667, 1.0, 0.5326], ["C", 0.3333, 0.3333, 0.5326], ["C", 0.5, 0.6667, 0.5326], ["C", 0.5, 0.1667, 0.5326], ["C", 0.6667, 0.5, 0.5326], ["C", 0.8333, 0.8333, 0.5326], ["C", 0.6667, 1.0, 0.5326], ["C", 0.8333, 0.3333, 0.5326], ["C", 0.0, 0.6667, 0.5326], ["C", 0.0, 0.1667, 0.5326], ["Si", 0.1667, 0.5, 0.4911], ["Si", 0.3333, 0.8333, 0.4911], ["Si", 0.1667, 1.0, 0.4911], ["Si", 0.3333, 0.3333, 0.4911], ["Si", 0.5, 0.6667, 0.4911], ["Si", 0.5, 0.1667, 0.4911], ["Si", 0.6667, 0.5, 0.4911], ["Si", 0.8333, 0.8333, 0.4911], ["Si", 0.6667, 1.0, 0.4911], ["Si", 0.8333, 0.3333, 0.4911], ["Si", 0.0, 0.6667, 0.4911], ["Si", 0.0, 0.1667, 0.4911], ["C", 0.1667, 0.6667, 0.4772], ["C", 0.3333, 0.0, 0.4772], ["C", 0.1667, 0.1667, 0.4772], ["C", 0.3333, 0.5, 0.4772], ["C", 0.5, 0.8333, 0.4772], ["C", 0.5, 0.3333, 0.4772], ["C", 0.6667, 0.6667, 0.4772], ["C", 0.8333, 0.0, 0.4772], ["C", 0.6667, 0.1667, 0.4772], ["C", 0.8333, 0.5, 0.4772], ["C", 0.0, 0.8333, 0.4772], ["C", 0.0, 0.3333, 0.4772], ["Si", 0.1667, 0.6667, 0.4358], ["Si", 0.3333, 0.0, 0.4358], ["Si", 0.1667, 0.1667, 0.4358], ["Si", 0.3333, 0.5, 0.4358], ["Si", 0.5, 0.8333, 0.4358], ["Si", 0.5, 0.3333, 0.4358], ["Si", 0.6667, 0.6667, 0.4358], ["Si", 0.8333, 0.0, 0.4358], ["Si", 0.6667, 0.1667, 0.4358], ["Si", 0.8333, 0.5, 0.4358], ["Si", 0.0, 0.8333, 0.4358], ["Si", 0.0, 0.3333, 0.4358], ["C", 1.0, 0.5, 0.4221], ["C", 0.1667, 0.8333, 0.4221], ["C", 0.0, 0.0, 0.4221], ["C", 0.1667, 0.3333, 0.4221], ["C", 0.3333, 0.6667, 0.4221], ["C", 0.3333, 0.1667, 0.4221], ["C", 0.5, 0.5, 0.4221], ["C", 0.6667, 0.8333, 0.4221], ["C", 0.5, 1.0, 0.4221], ["C", 0.6667, 0.3333, 0.4221], ["C", 0.8333, 0.6667, 0.4221], ["C", 0.8333, 0.1667, 0.4221], ["Si", 1.0, 0.5, 0.3805], ["Si", 0.1667, 0.8333, 0.3805], ["Si", 0.0, 0.0, 0.3805], ["Si", 0.1667, 0.3333, 0.3805], ["Si", 0.3333, 0.6667, 0.3805], ["Si", 0.3333, 0.1667, 0.3805], ["Si", 0.5, 0.5, 0.3805], ["Si", 0.6667, 0.8333, 0.3805], ["Si", 0.5, 1.0, 0.3805], ["Si", 0.6667, 0.3333, 0.3805], ["Si", 0.8333, 0.6667, 0.3805], ["Si", 0.8333, 0.1667, 0.3805], ["C", 0.1667, 0.6667, 0.3667], ["C", 0.3333, 0.0, 0.3667], ["C", 0.1667, 0.1667, 0.3667], ["C", 0.3333, 0.5, 0.3667], ["C", 0.5, 0.8333, 0.3667], ["C", 0.5, 0.3333, 0.3667], ["C", 0.6667, 0.6667, 0.3667], ["C", 0.8333, 0.0, 0.3667], ["C", 0.6667, 0.1667, 0.3667], ["C", 0.8333, 0.5, 0.3667], ["C", 0.0, 0.8333, 0.3667], ["C", 0.0, 0.3333, 0.3667], ["H", 0.1667, 0.6667, 0.3432], ["H", 0.3333, 0.0, 0.3432], ["H", 0.1667, 0.1667, 0.3432], ["H", 0.3333, 0.5, 0.3432], ["H", 0.5, 0.8333, 0.3432], ["H", 0.5, 0.3333, 0.3432], ["H", 0.6667, 0.6667, 0.3432], ["H", 0.8333, 0.0, 0.3432], ["H", 0.6667, 0.1667, 0.3432], ["H", 0.8333, 0.5, 0.3432], ["H", 0.0, 0.8333, 0.3432], ["H", 0.0, 0.3333, 0.3432], ["Si", 0.9999, 0.499, 0.999], ["Si", 0.1595, 0.8311, 0.999], ["Si", 0.9961, 0.9977, 0.9999], ["Si", 0.1704, 0.3338, 0.9993], ["Si", 0.3361, 0.6708, 0.0011], ["Si", 0.3342, 0.1623, 0.0001], ["Si", 0.4996, 0.5003, 0.0032], ["Si", 0.6661, 0.8375, 0.999], ["Si", 0.501, 0.0012, 0.9997], ["Si", 0.6666, 0.3355, 0.0003], ["Si", 0.8308, 0.6655, 0.0023], ["Si", 0.8271, 0.1618, 0.998], ["C", 0.1654, 0.6669, 0.0128], ["C", 0.3304, 0.9956, 0.0132], ["C", 0.167, 0.1654, 0.0127], ["C", 0.3331, 0.5007, 0.0141], ["C", 0.5011, 0.8357, 0.0145], ["C", 0.4983, 0.332, 0.0143], ["C", 0.6649, 0.6687, 0.0142], ["C", 0.8329, 0.0004, 0.0138], ["C", 0.666, 0.1696, 0.0136], ["C", 0.8345, 0.4996, 0.0142], ["C", 0.9969, 0.8325, 0.0143], ["C", 0.9998, 0.3308, 0.0115], ["Si", 0.1663, 0.6672, 0.0548], ["Si", 0.3326, 0.9985, 0.0549], ["Si", 0.1664, 0.1663, 0.0548], ["Si", 0.3331, 0.4999, 0.0556], ["Si", 0.5006, 0.8342, 0.0553], ["Si", 0.4995, 0.3323, 0.0556], ["Si", 0.6663, 0.6679, 0.0556], ["Si", 0.8331, 0.0001, 0.0549], ["Si", 0.6668, 0.1674, 0.0549], ["Si", 0.8339, 0.4994, 0.0554], ["Si", 0.9995, 0.8332, 0.0555], ["Si", 0.9996, 0.3322, 0.0542], ["C", 0.1667, 0.5, 0.069], ["C", 0.3333, 0.8333, 0.069], ["C", 0.1667, 1.0, 0.069], ["C", 0.3333, 0.3333, 0.069], ["C", 0.5, 0.6667, 0.069], ["C", 0.5, 0.1667, 0.069], ["C", 0.6667, 0.5, 0.069], ["C", 0.8333, 0.8333, 0.069], ["C", 0.6667, 1.0, 0.069], ["C", 0.8333, 0.3333, 0.069], ["C", 0.0, 0.6667, 0.069], ["C", 0.0, 0.1667, 0.069], ["Si", 0.1667, 0.5, 0.1106], ["Si", 0.3333, 0.8333, 0.1106], ["Si", 0.1667, 1.0, 0.1106], ["Si", 0.3333, 0.3333, 0.1106], ["Si", 0.5, 0.6667, 0.1106], ["Si", 0.5, 0.1667, 0.1106], ["Si", 0.6667, 0.5, 0.1106], ["Si", 0.8333, 0.8333, 0.1106], ["Si", 0.6667, 1.0, 0.1106], ["Si", 0.8333, 0.3333, 0.1106], ["Si", 0.0, 0.6667, 0.1106], ["Si", 0.0, 0.1667, 0.1106], ["C", 0.1667, 0.6667, 0.1244], ["C", 0.3333, 0.0, 0.1244], ["C", 0.1667, 0.1667, 0.1244], ["C", 0.3333, 0.5, 0.1244], ["C", 0.5, 0.8333, 0.1244], ["C", 0.5, 0.3333, 0.1244], ["C", 0.6667, 0.6667, 0.1244], ["C", 0.8333, 0.0, 0.1244], ["C", 0.6667, 0.1667, 0.1244], ["C", 0.8333, 0.5, 0.1244], ["C", 0.0, 0.8333, 0.1244], ["C", 0.0, 0.3333, 0.1244], ["Si", 0.1667, 0.6667, 0.1658], ["Si", 0.3333, 0.0, 0.1658], ["Si", 0.1667, 0.1667, 0.1658], ["Si", 0.3333, 0.5, 0.1658], ["Si", 0.5, 0.8333, 0.1658], ["Si", 0.5, 0.3333, 0.1658], ["Si", 0.6667, 0.6667, 0.1658], ["Si", 0.8333, 0.0, 0.1658], ["Si", 0.6667, 0.1667, 0.1658], ["Si", 0.8333, 0.5, 0.1658], ["Si", 0.0, 0.8333, 0.1658], ["Si", 0.0, 0.3333, 0.1658], ["C", 1.0, 0.5, 0.1795], ["C", 0.1667, 0.8333, 0.1795], ["C", 0.0, 0.0, 0.1795], ["C", 0.1667, 0.3333, 0.1795], ["C", 0.3333, 0.6667, 0.1795], ["C", 0.3333, 0.1667, 0.1795], ["C", 0.5, 0.5, 0.1795], ["C", 0.6667, 0.8333, 0.1795], ["C", 0.5, 1.0, 0.1795], ["C", 0.6667, 0.3333, 0.1795], ["C", 0.8333, 0.6667, 0.1795], ["C", 0.8333, 0.1667, 0.1795], ["Si", 1.0, 0.5, 0.2211], ["Si", 0.1667, 0.8333, 0.2211], ["Si", 0.0, 0.0, 0.2211], ["Si", 0.1667, 0.3333, 0.2211], ["Si", 0.3333, 0.6667, 0.2211], ["Si", 0.3333, 0.1667, 0.2211], ["Si", 0.5, 0.5, 0.2211], ["Si", 0.6667, 0.8333, 0.2211], ["Si", 0.5, 1.0, 0.2211], ["Si", 0.6667, 0.3333, 0.2211], ["Si", 0.8333, 0.6667, 0.2211], ["Si", 0.8333, 0.1667, 0.2211], ["C", 0.1667, 0.6667, 0.2349], ["C", 0.3333, 0.0, 0.2349], ["C", 0.1667, 0.1667, 0.2349], ["C", 0.3333, 0.5, 0.2349], ["C", 0.5, 0.8333, 0.2349], ["C", 0.5, 0.3333, 0.2349], ["C", 0.6667, 0.6667, 0.2349], ["C", 0.8333, 0.0, 0.2349], ["C", 0.6667, 0.1667, 0.2349], ["C", 0.8333, 0.5, 0.2349], ["C", 0.0, 0.8333, 0.2349], ["C", 0.0, 0.3333, 0.2349], ["H", 0.1667, 0.6667, 0.2584], ["H", 0.3333, 0.0, 0.2584], ["H", 0.1667, 0.1667, 0.2584], ["H", 0.3333, 0.5, 0.2584], ["H", 0.5, 0.8333, 0.2584], ["H", 0.5, 0.3333, 0.2584], ["H", 0.6667, 0.6667, 0.2584], ["H", 0.8333, 0.0, 0.2584], ["H", 0.6667, 0.1667, 0.2584], ["H", 0.8333, 0.5, 0.2584], ["H", 0.0, 0.8333, 0.2584], ["H", 0.0, 0.3333, 0.2584], ["Si", 0.3451, 0.1442, 0.9291], ["Si", 0.8988, 0.8068, 0.7259], ["O", 0.6638, 0.8471, 0.9633], ["Si", 0.974, 0.0132, 0.6721], ["O", 0.4769, 0.3748, 0.7154], ["O", 0.9748, 0.3583, 0.914], ["O", 0.0335, 0.7895, 0.7396], ["O", 0.7383, 0.0639, 0.9085], ["O", 0.6007, 0.9879, 0.6976], ["O", 0.4958, 0.9374, 0.804], ["O", 0.3274, 0.8711, 0.685], ["O", 0.7178, 0.3182, 0.8024], ["O", 0.9566, 0.524, 0.7173], ["O", 0.9384, 0.878, 0.6937], ["O", 0.4832, 0.7125, 0.8311], ["O", 0.4647, 0.1181, 0.7193], ["Si", 0.2538, 0.1894, 0.8529], ["O", 0.837, 0.2026, 0.634], ["O", 0.4646, 0.7049, 0.7753], ["O", 0.2639, 0.7512, 0.8324], ["Ge", 0.3134, 0.2865, 0.7861], ["O", 0.738, 0.5657, 0.8096], ["O", 0.2601, 0.9723, 0.811], ["O", 0.1855, 0.0241, 0.9186], ["Si", 0.0261, 0.5161, 0.9285], ["O", 0.2069, 0.2854, 0.8725], ["O", 0.1317, 0.8245, 0.963], ["O", 0.674, 0.5392, 0.9172], ["O", 0.4476, 0.0077, 0.8559], ["O", 0.6835, 0.2526, 0.8767], ["Si", 0.8926, 0.4269, 0.7977], ["O", 0.8394, 0.0372, 0.6748], ["Si", 0.3678, 0.9225, 0.8257], ["O", 0.3251, 0.2097, 0.6394], ["O", 0.9981, 0.7717, 0.8285], ["Ge", 0.7044, 0.0787, 0.6678], ["O", 0.6639, 0.3645, 0.9641], ["O", 0.787, 0.6296, 0.7282], ["O", 0.9908, 0.9866, 0.964], ["O", 0.6188, 0.622, 0.6836], ["O", 0.213, 0.6098, 0.7428], ["Si", 0.8259, 0.3428, 0.649], ["O", 0.9432, 0.1298, 0.7651], ["O", 0.1899, 0.6438, 0.9226], ["O", 0.3781, 0.3051, 0.9194], ["O", 0.1974, 0.345, 0.963], ["Si", 0.1037, 0.5167, 0.7163], ["O", 0.7998, 0.1392, 0.9631], ["Ge", 0.347, 0.4205, 0.9399], ["O", 0.6168, 0.3578, 0.7575], ["Si", 0.8327, 0.6354, 0.901], ["O", 0.9116, 0.5469, 0.773], ["O", 0.6614, 0.8001, 0.6371], ["O", 0.8024, 0.6579, 0.6373], ["O", 0.3875, 0.5662, 0.9188], ["Si", 0.9214, 0.612, 0.7411], ["O", 0.1314, 0.018, 0.8542], ["O", 0.9724, 0.4822, 0.6369], ["Si", 0.243, 0.2776, 0.6594], ["Si", 0.0511, 0.3001, 0.7607], ["Si", 0.389, 0.6971, 0.7443], ["O", 0.9951, 0.4976, 0.9635], ["O", 0.8067, 0.6497, 0.9663], ["Si", 0.6384, 0.4099, 0.792], ["O", 0.6846, 0.3411, 0.6351], ["O", 0.1552, 0.3224, 0.6362], ["O", 0.44, 0.6122, 0.7219], ["O", 0.7244, 0.9038, 0.7974], ["O", 0.8054, 0.613, 0.8665], ["O", 0.9387, 0.5101, 0.8293], ["O", 0.5615, 0.0149, 0.6395], ["O", 0.3323, 0.6899, 0.6389], ["O", 0.4174, 0.2277, 0.8618], ["Si", 0.867, 0.6142, 0.8339], ["O", 0.3478, 0.1555, 0.9646], ["Si", 0.4497, 0.9634, 0.7099], ["O", 0.334, 0.1823, 0.7589], ["O", 0.9416, 0.2662, 0.8599], ["Si", 0.5491, 0.818, 0.8019], ["Ge", 0.8286, 0.2324, 0.8913], ["O", 0.5131, 0.4975, 0.9649], ["Si", 0.3093, 0.6306, 0.8394], ["O", 0.9237, 0.5639, 0.9124], ["Ge", 0.6433, 0.9841, 0.9426], ["Si", 0.8755, 0.9691, 0.7786], ["Si", 0.2444, 0.7338, 0.6629], ["Si", 0.6547, 0.6517, 0.6495], ["O", 0.1285, 0.1523, 0.6813], ["O", 0.336, 0.4222, 0.6783], ["O", 0.4598, 0.1193, 0.9106], ["Si", 0.4697, 0.508, 0.7009], ["O", 0.2115, 0.4695, 0.8238], ["O", 0.0527, 0.3504, 0.7264], ["O", 0.3468, 0.6678, 0.9661], ["O", 0.5114, 0.0065, 0.9643], ["O", 0.243, 0.5645, 0.8722], ["O", 0.9967, 0.9833, 0.638], ["Ge", 0.1306, 0.3844, 0.8584], ["Si", 0.4752, 0.2549, 0.7373], ["O", 0.9866, 0.3621, 0.7853], ["O", 0.9151, 0.8004, 0.9133], ["Si", 0.5061, 0.1521, 0.8759], ["O", 0.4869, 0.8466, 0.9206], ["O", 0.7794, 0.2669, 0.6804], ["Si", 0.0984, 0.9392, 0.8219], ["O", 0.5177, 0.5139, 0.6341], ["O", 0.8368, 0.8764, 0.7486], ["O", 0.1573, 0.7898, 0.6409], ["O", 0.2253, 0.2126, 0.8186], ["O", 0.4846, 0.3934, 0.8011], ["Ge", 0.0461, 0.8958, 0.94], ["O", 0.4276, 0.8616, 0.7378], ["Si", 0.6703, 0.5097, 0.9515], ["O", 0.2201, 0.3561, 0.7676], ["O", 0.1707, 0.5896, 0.6843], ["O", 0.0035, 0.9698, 0.7979], ["Si", 0.3568, 0.6943, 0.9307]]}, "definitions": "The barrier for holes is the channel's valence edge less the insulator's, and that for electrons is the insulator's conduction edge less the channel's. By our own rule, the glass's valence edge passes over one filled level for every 20 anions, which in oxides usually puts it 0.2 to 0.7 eV under the highest, and with nitrogen can put it further. Its conduction edge passes over up to as many empty levels that are spread over fewer than ten atoms.", "run_times": ["r²SCAN and HSE06 on the channel's crystal (8 atoms): 8 s on 16 vCPUs (Intel Xeon).", "melt, quench and vibrations of the glass with PET-MAD, 6 runs (120 atoms): 2,476 to 2,564 s each on 4 vCPUs (AMD EPYC).", "r²SCAN relaxation of the glass in the DFT code, 5 runs (120 atoms): 98 to 581 s each on 16 vCPUs (AMD EPYC, Intel Xeon).", "levels of the glass in the DFT code, once with HSE06 and twice with dielectric-dependent PBE0, 5 runs (120 atoms): 268 to 457 s each on 16 vCPUs (AMD EPYC, Intel Xeon).", "r²SCAN relaxation of the glass in the DFT code, with no result: 325 s on 16 vCPUs (AMD EPYC).", "melt and quench of the insulator on the channel with PET-MAD, 10 runs (285 atoms): 797 to 1,622 s each on 16 vCPUs (AMD EPYC, Intel Xeon).", "r²SCAN relaxation of the stack in the DFT code, 10 runs (381 atoms): 174 to 792 s each on 16 vCPUs (AMD EPYC, Intel Xeon)."]}